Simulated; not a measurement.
{"formula": "PrCo2P2", "space_group": "I4/mmm", "property": "electric field gradients and quadrupole couplings", "method": {"name": "r²SCAN", "program": "our DFT code", "known_error": "In our tests on 74 crystals, none a known magnet or with a U, 83 quadrupole couplings lay typically 10% from the measured ones, but small ones can be far off, and in four salts with nearly degenerate d orbitals Fe's Mössbauer splittings were mostly 1.6 to 3 times too large."}, "notes": ["The gradients are for atoms at rest. Vzz is the tensor's principal value of largest size. A coupling is the size of eQVzz/h, for the isotope's tabulated quadrupole moment Q (Stone, IAEA, INDC(NDS)-0833, 2021).", "The gradients are those of the magnetic state, whose order, uneven filling of the orbitals or slight distortion can give a site a gradient or an asymmetry that the structure's symmetry forbids. Where it makes a site's atoms differ, the largest is given. An NQR line leaves out the hyperfine field of that order, which would split it.", "In our tests on five metals of lanthanides with 4f in the core, each relaxed in both codes, our DFT code's and VASP's gradients at atoms other than the lanthanide and Pt differed by up to a quarter, and small ones and their asymmetries by more.", "Any hyperfine field from the 4f moments of Pr is left out.", "The remaining notes are on the crystal's structure and ground state.", "Pr is calculated as trivalent, with its 4f electrons held in the core, so their moment and levels are left out. Its PAW file is pslibrary's, regenerated with an added f projector that was set by agreement with VASP.", "r²SCAN puts the magnetic metals Cr, Fe and Co too low in energy beside many of their compounds, so one that has been made can seem unstable, most of all where that element is among its competing phases.", "r²SCAN can give a metal moments that are too large, or that the real one lacks, and can choose the wrong order."], "caution": "Some of these results are doubtful; see the notes after them.", "structure": {"cell": {"a": 3.849, "c": 10.407}, "sites": [["Pr", "2a", 0, 0, 0], ["Co", "4d", 0, 0.5, 0.25], ["P", "4e", 0, 0, 0.3545]], "relaxed_in": "r²SCAN", "starting_structure": "a calculated one from the Materials Project"}, "values": {"sites": {"Pr": {"Vzz_1e21_V_per_m2": null}, "Co": {"Vzz_1e21_V_per_m2": -1.94, "asymmetry": 0.0, "Vzz_axis": "along c", "isotope": "59Co", "quadrupole_coupling_size_MHz": 19.7, "highest_NQR_line_MHz": 4.23}, "P": {"Vzz_1e21_V_per_m2": 3.48, "asymmetry": 0.0}}}, "ground_state": {"method": "r²SCAN", "program": "our DFT code", "energy_above_hull_meV_per_atom": 1, "magnetic_order_without_4f_moments": "ferromagnetic"}, "notes_on_the_results": {"notes": ["In 10²¹ V/m², Vzz comes out as −0.73 (asymmetry 0.00) at Pr. That isn't given as a value, since the 4f electrons are frozen as a round shell, which leaves out their own gradient.", "By Löwdin's projections, Co's d orbitals hold 7.98 electrons, and dxy + dx²−y² − (dxz + dyz)/2 − dz² is −0.17, with z along the axis of Vzz. These counts move charge from anions to cations, so they compare only between sites with like neighbours, and to about 0.03 electron. A positive imbalance makes Vzz more positive, but uneven p orbitals, which aren't counted, often outweigh it.", "At P, a coarser mesh of k-points may change the gradient by up to a quarter, or by 0.04 × 10²¹ V/m² where it is small.", "The remaining notes are on the crystal's structure and ground state.", "Learned potentials relaxed some other structures of this formula and put them higher, and DFT didn't calculate them, so one may still be lower."]}, "run_times": {"this_property": ["Our DFT code, r²SCAN single point with electric field gradients (5 atoms, 5,400 k-points, spin-polarised): 29 s on 16 vCPUs (AMD EPYC).", "Our DFT code, r²SCAN single point with electric field gradients (5 atoms, 2,304 k-points, spin-polarised): 46 s on 4 vCPUs (AMD EPYC).", "Our DFT code, r²SCAN single point (5 atoms, 1,200 k-points, spin-polarised): 46 s on 4 vCPUs (AMD EPYC).", "Together these used 14 vCPU-minutes."]}}